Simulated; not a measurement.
{"formula": "CuTe2Cl", "space_group": "P2_1/c", "property": "electric field gradients and quadrupole couplings", "method": {"name": "r²SCAN+rVV10", "program": "dft", "known_error": "In our tests on 74 crystals, 83 quadrupole couplings of various elements lay typically 10% from the measured ones, and within 25% four times in five, though small ones can be far off."}, "notes": ["The gradients are for atoms at rest. Vzz is the tensor's principal value of largest size. A coupling is the size of eQVzz/h, for the isotope's tabulated quadrupole moment Q (Stone, IAEA, INDC(NDS)-0833, 2021). A site's number counts its element's sites in the structure's order.", "Spin–orbit coupling is left out, which can move the gradients at and beside Te. In our tests it moved some heavy elements' by next to nothing, and Bi's in Bi₂Se₃ by over half.", "The remaining notes are on the crystal's structure and ground state.", "r²SCAN+rVV10 puts Cu's and Ag's filled d levels too high, so such a compound's gap is typically 0.6 to 1.1 eV too narrow, and can close."], "caution": "Some of these results are doubtful; see the notes after them.", "values": {"sites": {"Cu": {"Vzz_1e21_V_per_m2": 2.97, "asymmetry": 0.21, "Vzz_axis": "at 87° to its shortest bond (to Cl)", "isotope": "63Cu", "quadrupole_coupling_size_MHz": 15.8, "highest_NQR_line_MHz": 7.97}, "Te1": {"Vzz_1e21_V_per_m2": -70.7, "asymmetry": 0.48}, "Te2": {"Vzz_1e21_V_per_m2": -68.4, "asymmetry": 0.5}, "Cl": {"Vzz_1e21_V_per_m2": 6.09, "asymmetry": 0.93, "isotope": "35Cl", "quadrupole_coupling_size_MHz": 12.0, "highest_NQR_line_MHz": 6.84}}}, "structure": {"cell": {"a": 8.167, "b": 4.976, "c": 12.093, "beta": 117.49}, "sites": [["Cu", "4e", 0.1721, 0.1451, 0.2484], ["Te", "4e", 0.2653, 0.0094, 0.6351], ["Te", "4e", 0.4181, 0.7061, 0.8591], ["Cl", "4e", 0.0887, 0.1038, 0.877]], "relaxed_in": "r²SCAN+rVV10", "starting_structure": "a measured one from the Crystallography Open Database"}, "ground_state": {"method": "r²SCAN+rVV10", "program": "dft", "energy_above_hull_meV_per_atom": 0, "magnetic_order": "none"}, "notes_on_the_results": {"notes": ["By Löwdin's projections, Cu's d orbitals hold 9.80 electrons, and dxy + dx²−y² − (dxz + dyz)/2 − dz² is +0.04, with z along the axis of Vzz. These counts move charge from anions to cations, so they compare only between sites with like neighbours, and to about 0.03 electron. A positive imbalance makes Vzz more positive, but uneven p orbitals, which aren't counted, often outweigh it.", "Where the asymmetry is near 1, Vzz's sign and axis say little.", "The remaining notes are on the crystal's structure and ground state.", "Learned potentials relaxed some other structures of this formula and put them higher, and DFT didn't calculate them, so one may still be lower."]}, "run_times": {"this_property": ["r²SCAN+rVV10 single point with electric field gradients (16 atoms, 96 k-points): 17 s on 16 vCPUs (AMD EPYC).", "r²SCAN+rVV10 single point (16 atoms, 96 k-points): 25 s on 16 vCPUs (AMD EPYC).", "Together these used 11 vCPU-minutes."]}}